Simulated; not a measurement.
{"formula": "HgF", "space_group": "I4/mmm", "property": "relaxed structure and ground state", "method": {"name": "PBE", "program": "VASP 6.6.1", "in_general": "The crystal is relaxed with density functional theory in VASP, a plane-wave PAW code, using PBE, a GGA functional, with spin. DFT starts from a learned potential's guess (PET-MAD or PET-OMat) where that lies near the starting structure, and from the starting structure too where the guess goes far. A few collinear magnetic orders are tried wherever a moment survives, and the relaxation keeps the starting symmetry unless such an order lowers it. All this is at 0 K, for perfectly ordered crystals, without zero-point energy, spin–orbit coupling, a Hubbard U or long-range dispersion forces. VASP gives the energies, forces and stresses, and our own optimiser moves the atoms and the cell, with the stress corrected for the finite cutoff."}, "structure": {"cell": {"a": 3.896, "c": 10.899}, "sites": [["Hg", "4e", 0, 0, 0.1174], ["F", "4e", 0, 0, 0.3135]], "relaxed_in": "PBE", "starting_structure": "a measured one from the Crystallography Open Database", "before_relaxation": {"space_group": "I4/mmm", "cell": {"a": 3.66, "c": 10.9}, "sites": [["Hg", "4e", 0, 0, 0.111], ["F", "4e", 0, 0, 0.323]]}}, "values": {"volume_Å3_per_atom": 20.68, "density_g_per_cm3": 8.82, "formation_energy_eV_per_atom": -1.202, "band_gap_eV": 2.09, "least_direct_gap_eV": 2.66, "magnetic_order": "none"}, "measured": ["Measured at an unlisted temperature: a = 3.660 Å and c = 10.900 Å (Wyckoff, Crystal Structures, volume 1, 1963; COD 9008977). The relaxed volume is 13.3% larger. In the measured cell, the relaxed fractional coordinates put every atom within 0.11 Å of its measured place."], "notes_on_the_results": {"notes": ["Relaxed HgF: space group I4/mmm, 4 atoms in the primitive cell, 20.68 Å³ per atom, 8.82 g/cm³", "Neighbours: Hg has 1 F at 2.14 Å and 1 Hg at 2.56 Å (F–Hg–Hg 180°) [4 more F at 2.86 Å]. F has 1 Hg at 2.14 Å.", "The strongest bonds, judged by their lengths, form separate Hg₂F₂ groups, and the shortest contact between those is Hg–F at 2.86 Å.", "Formation energy: −1.202 eV per atom, from simple cubic Hg (space group Pm-3m, not its usual form) and F₂ molecules.", "Magnetism: no moments survive from a start with parallel spins.", "Band gap (PBE): 2.09 eV, indirect, from a point near k = (0.38, 0.36, 1) to the zone-boundary point k = (0, 0, 1). The least direct gap is 2.66 eV, at the zone-boundary point k = (0, 0, 1). Here k is in the reciprocal axes of the conventional cell."]}, "run_times": {"this_calculation": ["VASP, PBE single point (4 atoms, 75 k-points, spin-polarised, light settings): 19 s on 16 vCPUs (Intel Xeon).", "The learned potential PET-OMat, finite-difference Hessian to precondition DFT's relaxation, 2 runs (4 atoms): 8 to 10 s each on 4 vCPUs (Intel Xeon).", "VASP, PBE relaxation, 2 runs (4 atoms): 27 s (243 k-points, 3 steps) and 41 s (75 k-points, 5 steps) on 16 vCPUs.", "VASP, PBE single point with band energies (4 atoms, 128 k-points, bands at 132 k-points): 27 s on 16 vCPUs (Intel Xeon).", "Together these used 32 vCPU-minutes."]}}